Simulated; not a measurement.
{"formula": "KNa2HfCl8", "space_group": "P2/m", "property": "magnetic ground state among collinear orders", "method": {"name": "r²SCAN+rVV10", "program": "dft", "known_error": "On insulators without a U in our tests, it told rightly whether a magnet has a net moment or is an antiferromagnet in 124 of 135, missed measured ordered moments by 0.4 μB on average, and gave an order to 9 of 22 that really have none. Its competing phases and elements may have used any of our builds. Put on one zero, their energies agreed within 0.13 meV per atom in nine of ten, but about one magnetic run in fifty ended in another state."}, "notes": ["The moments are spins alone, and a site's is that within a sphere whose radius is about 0.4 of its atom's shortest bond.", "A label such as Cl1 counts that element's sites, in the structure's order.", "The values with spin–orbit coupling rest on a further run, with no atom moved and the spins started along c. All the others leave it out."], "caution": "Some of these results are doubtful; see the notes after them.", "values": {"magnetic_order": "antiferromagnetic", "kind_of_order_is_decided_in_this_method": true, "net_moment_μB_per_formula_unit": 0.0, "site_moments_μB": {"Cl1": [0.22, -0.22]}, "with_spin_orbit": {"sizes_of_spin_moments_μB": {"Cl": {"from": 0.0, "to": 0.23}}}, "without_it_on_the_same_k_points": {"sizes_of_spin_moments_μB": {"Cl": {"from": 0.0, "to": 0.23}}}, "list_of_orders": [{"order": "the ground state's order (spins opposed in all of the Cl1–Cl1 pairs at 2.88 Å)", "energy_meV_per_magnetic_atom": -21}, {"order": "no moments", "energy_meV_per_magnetic_atom": 0}]}, "structure": {"cell": {"a": 5.694, "b": 8.842, "c": 6.421, "beta": 91.59}, "sites": [["K", "1a", 0, 0, 0], ["Na", "2l", 0.5, 0.2699, 0.5], ["Hf", "1b", 0, 0.5, 0], ["Cl", "2m", 0.2372, 0, 0.4778], ["Cl", "2n", 0.2393, 0.5, 0.3235], ["Cl", "4o", 0.242, 0.2991, 0.8554]], "relaxed_in": "r²SCAN+rVV10", "starting_structure": "a calculated one from the Alexandria database"}, "ground_state": {"method": "r²SCAN+rVV10", "program": "dft", "energy_above_hull_meV_per_atom": 86}, "notes_on_the_results": {"notes": ["By their coarse meshes of k-points, the list's energies can be several meV off.", "Spins are parallel out to 2.72 Å, and opposed in all of the Cl1–Cl1 pairs at 3.00 Å. The spins form (100) layers 2.7 to 3.0 Å apart, two up and two down.", "This is the lowest state found from six collinear starts. The list's distances and energies, per magnetic atom, are from rougher runs with fewer k-points, on the structure relaxed from parallel spins. With the two compared states relaxed and with the full k-points, this state lies 11.5 meV per magnetic atom below the state without moments. In the list, the state at 0 is a metal. The atoms that count as magnetic here are 1/4 of the Cl.", "Where a spin is spread over several atoms, as here, the gap in r²SCAN+rVV10 was typically about half of HSE06's in our tests."]}}